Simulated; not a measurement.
{"formula": "Li2CaHfF8", "space_group": "I-4", "property": "Seebeck coefficient against doping and temperature", "of": {"carriers": "holes"}, "method": {"name": "Boltzmann equation at a constant relaxation time, on HSE06's bands with spin–orbit coupling, as our own script fitted them to its levels and r²SCAN's", "program": "The DFT code and BoltzTraP2 26.3.1", "known_error": "In our only tests with gaps over 1 eV in r²SCAN, on three oxides and TiCoSb, whose gaps reach 2.2 eV, it fell short of all 14 measured coefficients, typically by a third."}, "notes": ["BoltzTraP2 interpolated the bands from 52 k-points that symmetry leaves distinct, and misses further points near the edges by about 1 meV.", "Each mass is that of one parabolic band with as many holes and the same conductivity or Seebeck coefficient.", "The values without an axis are for grains of all orientations side by side.", "While one sign of carrier conducts, the coefficient depends on how the relaxation time changes with energy, and not on its length. The second set of values has scattering in proportion to the density of states, which in doped crystals missed measurements by more, nearly always falling short, and sometimes had the wrong sign.", "Doping only moves the Fermi level in the static crystal's bands, which is crude at 10²¹ per cm³. Phonon drag and polarons are left out, and whether the crystal can be so doped or so heated isn't calculated.", "The remaining notes are on the crystal's structure and ground state.", "The gap of a halide in r²SCAN is typically 25 to 35% too narrow, by our tests."], "caution": "Some of these results are doubtful; see the notes after them.", "values": {"net_doping_per_cm3": [1e+18, 1e+19, 1e+20, 1e+21], "seebeck_coefficient_microvolt_per_K": {"300 K": [836, 638, 440, 242], "600 K": [880, 681, 483, 283], "900 K": [902, 704, 505, 306]}, "seebeck_coefficient_with_scattering_by_density_of_states_microvolt_per_K": {"300 K": [797, 598, 400, 206], "600 K": [874, 676, 477, 281], "900 K": [911, 712, 514, 316]}, "seebeck_coefficient_by_axis_microvolt_per_K": {"a": {"300 K": [851, 653, 454, 257], "600 K": [900, 702, 503, 304], "900 K": [925, 727, 529, 330]}, "c": {"300 K": [830, 632, 433, 236], "600 K": [869, 670, 472, 272], "900 K": [888, 689, 491, 291]}}, "conductivity_over_relaxation_time_1e18_per_ohm_m_s": {"300 K": [0.0029, 0.029, 0.29, 2.8], "600 K": [0.0019, 0.019, 0.19, 1.8], "900 K": [0.0014, 0.014, 0.14, 1.4]}, "conductivity_over_relaxation_time_by_axis_1e18_per_ohm_m_s": {"a": {"300 K": [0.0013, 0.013, 0.13, 1.3], "600 K": [0.001, 0.01, 0.1, 0.98], "900 K": [0.00082, 0.0082, 0.082, 0.81]}, "c": {"300 K": [0.0061, 0.061, 0.6, 5.8], "600 K": [0.0037, 0.037, 0.37, 3.6], "900 K": [0.0026, 0.026, 0.26, 2.5]}}, "fermi_level_below_the_valence_band_top_eV": {"300 K": [-0.2, -0.14, -0.08, -0.02], "600 K": [-0.45, -0.33, -0.21, -0.09], "900 K": [-0.71, -0.53, -0.35, -0.17]}, "conductivity_mass_in_electron_masses": {"300 K": [9.7, 9.7, 9.8, 10], "600 K": [15, 15, 15, 15], "900 K": [20, 20, 20, 21]}, "seebeck_mass_in_electron_masses": {"300 K": [14, 14, 14, 14], "600 K": [9.9, 9.9, 9.9, 9.6], "900 K": [7.9, 7.9, 7.9, 7.7]}, "highest_power_factor_over_relaxation_time_1e10_W_per_m_K2_s": {"300 K": 16, "600 K": 15, "900 K": 13}, "doping_at_that_power_factor_per_cm3": {"300 K": 1e+21, "600 K": 1e+21, "900 K": 1e+21}, "seebeck_coefficient_at_that_power_factor_microvolt_per_K": {"300 K": 242, "600 K": 283, "900 K": 306}, "gap_of_these_bands_eV": 9.46}, "structure": {"cell": {"a": 5.089, "c": 10.495}, "sites": [["Li", "2a", 0, 0, 0], ["Li", "2c", 0, 0.5, 0.25], ["Ca", "2b", 0, 0, 0.5], ["Hf", "2d", 0, 0.5, 0.75], ["F", "8g", 0.1468, 0.2874, 0.9112], ["F", "8g", 0.1843, 0.7856, 0.3203]], "relaxed_in": "r²SCAN", "starting_structure": "a measured one from the Crystallography Open Database"}, "ground_state": {"method": "r²SCAN", "program": "dft", "energy_above_hull_meV_per_atom": 0, "magnetic_order": "none"}, "notes_on_the_results": {"notes": ["The holes are so heavy that they may hop rather than move in bands, which the calculation assumes.", "The bands are r²SCAN's, corrected by a fit to HSE06's own levels at 42 k-points. Near the edges the fit misses a point that is left out of it by about 2 meV, on average.", "The bands have a gap of 9.46 eV, against a gap of 7.79 eV in r²SCAN with spin–orbit coupling.", "Within 0.3 eV of their top, the valence bands have maxima at the zone-boundary point k = (0, 0, 1) (one valley), at the zone-boundary point k = (0, 0, 1) (one valley, 0.02 eV lower), at Γ (one valley, 0.18 eV lower) and at Γ (one valley, 0.27 eV lower). Here k is in the reciprocal axes of the conventional cell. Valleys with a barrier of under 15 meV between them count as one.", "The highest power factor is sought among the dopings of 10¹⁷ to 10²¹ per cm³ that give the coefficient the carriers' own sign, and leave the Fermi level within 0.5 eV of the gap. At 300, 600 and 900 K it is still rising at one of those limits."]}, "run_times": {"this_property": ["r²SCAN+SOC single point with band energies, 3 runs (12 atoms, 75 k-points): from 8 s (bands at 8 k-points) to 15 s (bands at 49 k-points) on 16 vCPUs (AMD EPYC), summing to 36 s.", "r²SCAN+SOC single point with band energies (12 atoms, 75 k-points, bands at 3 k-points): 15 s on 4 vCPUs (AMD EPYC).", "Gaussian-process model of a hybrid's correction to the bands, 3 runs: 1 to 2 s each on 4 vCPUs, summing to 4 s.", "HSE06+SOC single point with band energies, 2 runs (12 atoms, 32 k-points, light settings): 69 s (bands at 15 k-points) and 76 s (bands at 19 k-points) on 16 vCPUs (AMD EPYC).", "BoltzTraP2, band interpolation and Boltzmann transport (12 atoms, 26 bands, 52 irreducible k-points): 10 s on 4 vCPUs (AMD EPYC).", "BoltzTraP2, band interpolation and search for valleys (12 atoms, 26 bands, 52 irreducible k-points): 3 s on 4 vCPUs (AMD EPYC).", "Together these used 50 vCPU-minutes."]}}